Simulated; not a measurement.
{"formula": "C16H11ClN2O4", "space_group": "P-1", "property": "electric field gradients and quadrupole couplings", "method": {"name": "r²SCAN+rVV10", "program": "dft", "known_error": "In our tests on 74 crystals, 83 quadrupole couplings of various elements lay typically 10% from the measured ones, and within 25% four times in five, though small ones can be far off."}, "notes": ["The gradients are for atoms at rest. Vzz is the tensor's principal value of largest size. A coupling is the size of eQVzz/h, for the isotope's tabulated quadrupole moment Q (Stone, IAEA, INDC(NDS)-0833, 2021). A site's number counts its element's sites in the structure's order.", "Our tests had no ²H, and no ¹⁴N in a molecule. Where water or a CH₃, NH₃ or NH₄ group turns, a measured coupling is an average, and can be far smaller.", "The remaining notes are on the crystal's structure and ground state.", "In a crystal of molecules, the gap in r²SCAN+rVV10 was typically 35 to 45% narrower than by G₀W₀ in our tests."], "caution": "Some of these results are doubtful; see the notes after them.", "structure": {"cell": {"a": 6.742, "b": 7.374, "c": 14.15, "alpha": 75.34, "beta": 88.69, "gamma": 80.3}, "sites": [["C", "2i", 0.0975, 0.0835, 0.2226], ["C", "2i", 0.0981, 0.0983, 0.3172], ["C", "2i", 0.1503, 0.9031, 0.2033], ["C", "2i", 0.1543, 0.8772, 0.1079], ["C", "2i", 0.1514, 0.9318, 0.3924], ["C", "2i", 0.2011, 0.7418, 0.2838], ["C", "2i", 0.204, 0.6985, 0.0925], ["C", "2i", 0.2526, 0.5393, 0.1728], ["C", "2i", 0.2525, 0.5595, 0.2668], ["C", "2i", 0.2669, 0.3462, 0.5616], ["C", "2i", 0.281, 0.345, 0.7369], ["C", "2i", 0.3033, 0.24, 0.6669], ["C", "2i", 0.3087, 0.2538, 0.8352], ["C", "2i", 0.3565, 0.0416, 0.6997], ["C", "2i", 0.361, 0.0575, 0.8676], ["C", "2i", 0.3845, 0.9522, 0.7991], ["H", "2i", 0.0556, 0.2075, 0.1621], ["H", "2i", 0.0592, 0.233, 0.3361], ["H", "2i", 0.1189, 1.0026, 0.0477], ["H", "2i", 0.1545, 0.9405, 0.4677], ["H", "2i", 0.2071, 0.6774, 0.0192], ["H", "2i", 0.2437, 0.4982, 0.7139], ["H", "2i", 0.2504, 0.6018, 0.475], ["H", "2i", 0.2911, 0.3998, 0.1591], ["H", "2i", 0.2907, 0.4387, 0.3293], ["H", "2i", 0.3843, -0.0113, 0.9445], ["H", "2i", 0.4234, 0.799, 0.8218], ["O", "2i", 0.2241, 0.2732, 0.4983], ["O", "2i", 0.2373, 0.5406, 0.8762], ["O", "2i", 0.2832, 0.5264, 0.5474], ["O", "2i", 0.3108, 0.2847, 0.9932], ["N", "2i", 0.2009, 0.7609, 0.3771], ["N", "2i", 0.2839, 0.3673, 0.9062], ["Cl", "2i", 0.4, 0.8957, 0.6217]], "relaxed_in": "r²SCAN+rVV10", "starting_structure": "a measured one from the Crystallography Open Database"}, "values": {"sites": {"C1": {"Vzz_1e21_V_per_m2": 3.81, "asymmetry": 0.19}, "C2": {"Vzz_1e21_V_per_m2": 2.96, "asymmetry": 0.16}, "C3": {"Vzz_1e21_V_per_m2": 2.79, "asymmetry": 0.09}, "C4": {"Vzz_1e21_V_per_m2": 2.89, "asymmetry": 0.28}, "C5": {"Vzz_1e21_V_per_m2": 3.6, "asymmetry": 0.54}, "C6": {"Vzz_1e21_V_per_m2": -2.45, "asymmetry": 1.0}, "C7": {"Vzz_1e21_V_per_m2": 3.12, "asymmetry": 0.12}, "C8": {"Vzz_1e21_V_per_m2": 3.21, "asymmetry": 0.12}, "C9": {"Vzz_1e21_V_per_m2": 3.11, "asymmetry": 0.24}, "C10": {"Vzz_1e21_V_per_m2": 3.23, "asymmetry": 0.69}, "C11": {"Vzz_1e21_V_per_m2": 3.64, "asymmetry": 0.24}, "C12": {"Vzz_1e21_V_per_m2": 1.82, "asymmetry": 0.26}, "C13": {"Vzz_1e21_V_per_m2": -2.91, "asymmetry": 0.8}, "C14": {"Vzz_1e21_V_per_m2": -3.54, "asymmetry": 0.12}, "C15": {"Vzz_1e21_V_per_m2": 3.45, "asymmetry": 0.22}, "C16": {"Vzz_1e21_V_per_m2": 2.59, "asymmetry": 0.33}, "H1": {"Vzz_1e21_V_per_m2": 2.8, "asymmetry": 0.04, "isotope": "2H", "quadrupole_coupling_size_MHz": 0.194, "highest_NQR_line_MHz": 0.147}, "H2": {"Vzz_1e21_V_per_m2": 2.87, "asymmetry": 0.05, "isotope": "2H", "quadrupole_coupling_size_MHz": 0.198, "highest_NQR_line_MHz": 0.151}, "H3": {"Vzz_1e21_V_per_m2": 2.85, "asymmetry": 0.07, "isotope": "2H", "quadrupole_coupling_size_MHz": 0.197, "highest_NQR_line_MHz": 0.151}, "H4": {"Vzz_1e21_V_per_m2": 2.77, "asymmetry": 0.07, "isotope": "2H", "quadrupole_coupling_size_MHz": 0.191, "highest_NQR_line_MHz": 0.147}, "H5": {"Vzz_1e21_V_per_m2": 2.78, "asymmetry": 0.06, "isotope": "2H", "quadrupole_coupling_size_MHz": 0.192, "highest_NQR_line_MHz": 0.147}, "H6": {"Vzz_1e21_V_per_m2": 2.85, "asymmetry": 0.03, "isotope": "2H", "quadrupole_coupling_size_MHz": 0.197, "highest_NQR_line_MHz": 0.149}, "H7": {"Vzz_1e21_V_per_m2": 1.55, "asymmetry": 0.21, "isotope": "2H", "quadrupole_coupling_size_MHz": 0.107, "highest_NQR_line_MHz": 0.086}, "H8": {"Vzz_1e21_V_per_m2": 2.89, "asymmetry": 0.04, "isotope": "2H", "quadrupole_coupling_size_MHz": 0.2, "highest_NQR_line_MHz": 0.152}, "H9": {"Vzz_1e21_V_per_m2": 2.76, "asymmetry": 0.06, "isotope": "2H", "quadrupole_coupling_size_MHz": 0.191, "highest_NQR_line_MHz": 0.146}, "H10": {"Vzz_1e21_V_per_m2": 2.87, "asymmetry": 0.03, "isotope": "2H", "quadrupole_coupling_size_MHz": 0.198, "highest_NQR_line_MHz": 0.15}, "H11": {"Vzz_1e21_V_per_m2": 2.86, "asymmetry": 0.07, "isotope": "2H", "quadrupole_coupling_size_MHz": 0.197, "highest_NQR_line_MHz": 0.151}, "O1": {"Vzz_1e21_V_per_m2": -15.0, "asymmetry": 0.06, "isotope": "17O", "quadrupole_coupling_size_MHz": 9.28, "highest_NQR_line_MHz": 2.78}, "O2": {"Vzz_1e21_V_per_m2": -22.0, "asymmetry": 0.68, "isotope": "17O", "quadrupole_coupling_size_MHz": 13.6, "highest_NQR_line_MHz": 3.8}, "O3": {"Vzz_1e21_V_per_m2": 12.3, "asymmetry": 0.07, "isotope": "17O", "quadrupole_coupling_size_MHz": 7.59, "highest_NQR_line_MHz": 2.27}, "O4": {"Vzz_1e21_V_per_m2": -22.1, "asymmetry": 0.69, "isotope": "17O", "quadrupole_coupling_size_MHz": 13.7, "highest_NQR_line_MHz": 3.82}, "N1": {"Vzz_1e21_V_per_m2": -7.61, "asymmetry": 0.14, "isotope": "14N", "quadrupole_coupling_size_MHz": 3.76, "highest_NQR_line_MHz": 2.95}, "N2": {"Vzz_1e21_V_per_m2": -2.49, "asymmetry": 0.08, "isotope": "14N", "quadrupole_coupling_size_MHz": 1.23, "highest_NQR_line_MHz": 0.945}, "Cl": {"Vzz_1e21_V_per_m2": 36.1, "asymmetry": 0.26, "Vzz_axis": "towards a neighbouring C", "isotope": "35Cl", "quadrupole_coupling_size_MHz": 71.4, "highest_NQR_line_MHz": 36.1}}}, "ground_state": {"method": "r²SCAN+rVV10", "program": "dft", "energy_above_hull_meV_per_atom": 347, "magnetic_order": "none"}, "notes_on_the_results": {"notes": ["By Löwdin's projections, Cl's p orbital along the axis of Vzz holds 1.25 electrons, and the two across it 1.91 each on average. These counts move charge from anions to cations, so they compare only between sites with like neighbours, and to about 0.03 electron. In our tests such counts followed large changes of a gradient, but not always those of about 10%.", "Where the asymmetry is near 1, Vzz's sign and axis say little.", "The remaining notes are on the crystal's structure and ground state.", "Its volume ends 5% smaller than in the measured structure from which it began. The calculation leaves out thermal and zero-point expansion."]}, "run_times": {"this_property": ["r²SCAN+rVV10 single point with electric field gradients (68 atoms, 72 k-points): 42 s on 16 vCPUs (Intel Xeon).", "r²SCAN+rVV10 single point (68 atoms, 72 k-points): 33 s on 16 vCPUs (AMD EPYC).", "Together these used 20 vCPU-minutes."]}}